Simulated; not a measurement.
{"material": "amorphous Sn₄₄In₃₉Ga₁₇ oxide", "family": "amorphous oxide semiconductors", "design": {"base": "Sn", "second": "In", "second_percent": 39, "third": "Ga", "third_percent": 17, "fourth": null, "fourth_percent": 0}, "nominal_atomic_percent": {"Ga": 6.25, "In": 14.34, "O": 63.24, "Sn": 16.18}, "method": "The learned potential PET-MAD-S 1.6 cooled 6 melts of about 99 atoms (starting temperature 3200 to 4000 K) at 71 to 89 K/ps, with its pressure corrected to DFT's, to 45% of their starting temperature, and then to 300 K in a few ps. r²SCAN+rVV10 then relaxed each glass's atoms and volume at 0 K. Springs kept the hot anions from pairing. So fast a quench leaves more disorder than a real glass has, and the composition may really crystallise or unmix. VASP then calculated the cells in r²SCAN+rVV10 at one k-point, without spin. A cell counts as relaxed if no force is over 0.15 eV/Å. A learned potential proposes how the ions follow a strain or a field, and directions in which it slides are pinned. That can leave one cell's modulus a fifth too high. The moduli are Voigt's averages, an upper bound. Neighbours are counted within 1.32 times the cation's usual distance to its three nearest anions, and their means are over the cations. The mean bond length averages each kind of bond's median. The formation energy is from the elements' crystals and molecules, whose runs had their own cutoff and k-meshes, with no correction. The electrons' responses are plain r²SCAN's. ε∞ is from our DFT code, by perturbation theory on a 3×3×3 mesh, with the cells as VASP had relaxed them. The ions' part of κ is VASP's, with Born charges from a finite field at one k-point. The spectrum is VASP's, of independent electrons on a 3×3×3 mesh, with the empty bands raised by HSE06's shift. Tauc's line is fitted where α is 30,000 to 200,000 per cm, and no gap is given where it ends well below the cells' lowest transitions. The index is at 633 nm, from our DFT code's ε∞, with that spectrum's dispersion.", "check_against_measurements": {"summary": "Against measurements on dense films and bulk glasses of oxides and oxynitrides, this method's mean error, and its root-mean-square error in a change, were: density 1% low and 5% (45 cases); Young's modulus 18% low and 21% (29 cases); index 1% high and 3% (34 cases); dielectric constant κ 3% low and 37% (76 cases); Tauc gap 13% low and 23% (31 cases, and 1 with no value). Over amorphous materials of all sorts, they were 1% high and 2% for 50 bond lengths, and 1% high and 13% for 53 coordination numbers. No formation energy or thermal conductivity was compared. Those cases had ε∞ from VASP's finite field at one k-point, so the index and κ with our DFT code's ε∞ haven't been compared with measurements.", "properties": {"density": {"bar": "met", "least_change_taken_as_resolved": "12%"}, "Young's modulus": {"bar": "missed, with an error in a change of 21% (23% among films), against a bar of 11% and 64% for predicting no change", "least_change_taken_as_resolved": "26%"}, "refractive index": {"bar": "missed, with an error in a change of 4.1% among films, against a bar of 3.5% and 19% for predicting no change", "least_change_taken_as_resolved": "7%"}, "dielectric constant κ": {"bar": "missed, with an error in a change of 37% (45% among films), against a bar of 15% and 90% for predicting no change", "least_change_taken_as_resolved": "57%"}, "mean bond length": {"bar": "missed, with an error in a change of 2.7% among films, against a bar of 2% and 22% for predicting no change", "least_change_taken_as_resolved": "4%"}, "mean coordination number": {"bar": "missed, with an error in a change of 13% (15% among films), against a bar of 10% and 69% for predicting no change", "least_change_taken_as_resolved": "17%"}}}, "density_g_per_cm3": {"mean": 6.444, "standard_error": 0.059, "cells": 6}, "youngs_modulus_gpa": {"mean": 119.187, "standard_error": 2.836, "cells": 6}, "refractive_index": {"mean": 2.101, "standard_error": 0.015, "cells": 4}, "static_dielectric_constant": {"mean": 13.824, "standard_error": 0.799, "cells": 4}, "mean_coordination": {"mean": 5.546, "standard_error": 0.048, "cells": 6}, "mean_bond_length_angstrom": {"mean": 2.078, "standard_error": 0.002, "cells": 6}, "formation_energy_ev_per_atom": {"mean": -1.809, "standard_error": 0.004, "cells": 6}, "reuss_lower_bound_on_youngs_modulus_gpa": 111.5, "neighbours": {"Ga": {"O": {"number": 4.514, "median_distance_angstrom": 1.883}}, "In": {"O": {"number": 5.765, "median_distance_angstrom": 2.166}}, "O": {"Ga": {"number": 0.445, "median_distance_angstrom": 1.883}, "In": {"number": 1.307, "median_distance_angstrom": 2.166}, "Sn": {"number": 1.472, "median_distance_angstrom": 2.06}}, "Sn": {"O": {"number": 5.75, "median_distance_angstrom": 2.06}}}, "notes_on_the_results": {"remarks": ["HSE06's highest filled and lowest empty levels at Γ, which may be a defect's, lie 2.39, 2.45, 2.23, 2.23 eV apart in the cells. It puts the six levels on each side of the gap 1.11 eV further apart, on average, than r²SCAN does.", "No Tauc gap is given, since the fitted line ends below the cells' lowest transitions.", "The cells' own indices are 2.098, 2.083, 2.080, 2.143, and those cells' mean density is 6.381 g/cm³."]}, "run_times": ["melt and quench on the learned potential PET-MAD-S 1.6, 6 runs (98 to 103 atoms): 2,195 to 6,760 s each on 16 vCPUs (AMD EPYC, Intel Xeon).", "r²SCAN response to a field in our DFT code, 4 runs (98 to 103 atoms): 27 to 32 s each on one H100."]}